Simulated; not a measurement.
{"formula": "ZnIn5S8", "space_group": "F-43m", "property": "plasma frequency and Fermi velocity", "method": {"name": "r²SCAN", "program": "The DFT code and BoltzTraP2 26.3.1", "known_error": "In our tests on 28 metals, its plasma frequencies missed the measured ones by 13% in the median and were mostly too high, most of all in the magnets Fe and FeSn, at 1.7 and 2.6 times the measured."}, "notes": ["BoltzTraP2 interpolated the bands from 35 irreducible k-points. The sums over the Fermi surface are at 300 K, without spin–orbit coupling. The plasma frequency is Drude's, unscreened. All electrons are taken to have one mean free path λ, which isn't calculated. Correlations that make electrons heavier are left out."], "values": {"plasma_frequency_eV": 2.91, "rms_fermi_velocity_1e5_m_per_s": 6.0, "resistivity_times_mean_free_path_1e-16_ohm_m2": 35.4}, "structure": {"cell": {"a": 10.836}, "sites": [["Zn", "4a", 0, 0, 0], ["In", "4c", 0.25, 0.25, 0.25], ["In", "16e", 0.6274, 0.6274, 0.6274], ["S", "16e", 0.3834, 0.3834, 0.3834], ["S", "16e", 0.8716, 0.8716, 0.8716]], "relaxed_in": "r²SCAN", "starting_structure": "a calculated one from the Alexandria database"}, "ground_state": {"method": "r²SCAN", "program": "dft", "energy_above_hull_meV_per_atom": 44, "magnetic_order": "none"}, "notes_on_the_results": {"notes": ["On their own k-mesh, these sums have 0.20 states per eV and atom at the Fermi level.", "The remaining notes are on the crystal's structure and ground state.", "The ground state's Fermi level lies about 1.4 eV above a gap of about 1.2 eV, with 1 electron between them for every 14 atoms."]}, "run_times": {"this_property": ["r²SCAN single point with band energies, 2 runs (14 atoms, 5×5×5 k-mesh): 13 s (bands at 16 k-points) and 23 s (bands at 35 k-points) on 4 vCPUs (AMD EPYC).", "r²SCAN single point with band energies (14 atoms, 5×5×5 k-mesh, bands at 320 k-points): 27 s on 16 vCPUs (AMD EPYC).", "BoltzTraP2, band interpolation and Boltzmann transport, 2 runs (14 atoms, 5 bands): 4 s (16 irreducible k-points) and 4 s (35 irreducible k-points) on 4 vCPUs (AMD EPYC).", "Together these used 10 vCPU-minutes."]}}